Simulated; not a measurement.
{"formula": "Ca3Cu8Ga", "space_group": "R3m", "property": "optical response and colour of a metal", "method": {"name": "r²SCAN", "program": "dft", "known_error": "In our tests on 21 metals, its reflectance near 633 nm missed the measured one by 4 percentage points in the median, but by 19 to 28 in copper, TiN and AuAl₂, and in an earlier test by 38 in VN."}, "notes": ["The spectrum is that of independent particles, without local fields or spin–orbit coupling. The free electrons' damping isn't calculated, but taken as 0.1 eV. The transitions between bands are smeared by 0.1 eV, and their lifetimes, which would smooth peaks and dips, are left out.", "A reflectance is a flat surface's at normal incidence, and the colour is that of its mirror reflection in daylight. They and ε are means over polarisations. The film is free-standing and has that mean ε, and the sunlight is AM1.5G. The sphere is far smaller than the wavelength, and a value for a range is a mean over photon energy.", "r²SCAN puts the filled d bands of Cu too high, so any transitions from them begin too low, in a true metal by some tenths of an eV.", "The lowest plasmon is taken as the first energy at which ε₁ rises through zero with an ε₂ under 2, or under 5 if that zero is sharp. The strongest peak of energy loss can lie far higher. Over 8 eV ε₁ often grazes zero, so the plasmon can be many eV wide, and another zero could have counted. Its energy hasn't been tested against measurement."], "values": {"unscreened_plasma_energy_of_free_electrons_eV": 3.53, "least_unscreened_plasma_energy_over_polarisations_eV": 3.26, "polarisation_of_plasmon_and_onset": "along c", "lowest_plasmon_eV": 10.23, "interband_onset_eV": null, "reflectance_percent": {"450 nm": 54, "550 nm": 58, "633 nm": 65, "650 nm": 65}, "permittivity_at_633_nm": {"ε1": -9.5, "ε2": 15}, "interband_ε2": {"0.5 eV": 117, "0.75 eV": 89, "1 eV": 47, "1.25 eV": 29, "1.5 eV": 17, "2 eV": 14, "3 eV": 9.6, "5 eV": 5.5}, "plasmonic_quality_−ε1/ε2_at_633_nm": 0.65, "colour_CIELAB": {"L*": 82, "a*": 2, "b*": 5, "C*": 6}, "sunlight_absorbed_by_an_opaque_piece_percent": 32, "daylight_through_a_10_nm_film_percent": 32, "width_of_hyperbolic_range_eV": 0.0, "absorption_of_a_small_sphere_in_water_um2_per_um3": {"400 to 700 nm": 22, "700 to 1350 nm": 4.4}, "mean_interband_ε2_from_800_to_2500_nm": 55}, "structure": {"cell": {"a": 5.1, "c": 25.346}, "sites": [["Ca", "3a", 0, 0, 0], ["Ca", "3a", 0, 0, 0.1291], ["Ca", "3a", 0, 0, 0.5148], ["Cu", "3a", 0, 0, 0.3177], ["Cu", "3a", 0, 0, 0.8185], ["Cu", "9b", 0.168, 0.832, 0.3996], ["Cu", "9b", 0.1686, 0.8314, 0.9031], ["Ga", "3a", 0, 0, 0.6358]], "relaxed_in": "r²SCAN", "starting_structure": "a calculated one from the Alexandria database"}, "ground_state": {"method": "r²SCAN", "program": "dft", "energy_above_hull_meV_per_atom": 96, "magnetic_order": "none"}, "notes_on_the_results": {"notes": ["The free electrons' plasma energy is 3.53 eV (3.3 across c and 4.0 along c). The plasmon is given for light polarised along c, where the crystal conducts best. With the transitions between bands, the lowest plasmon lies at 10.23 eV, where that polarisation's ε₁ rises through zero and ε₂, with the free electrons' part, is 1.2.", "For light polarised along c, the ε₂ of the transitions between bands is already over 1 at 0.3 eV, the lowest energy that is looked at, so no onset is given. A clear window, in which it stays under 1 just above the plasmon, is looked for only where the plasmon lies under 5 eV.", "The absorption of a small sphere of it in water has no strong, clear peak between 0.5 and 5 eV, but rises to 87 μm² per μm³ by 5 eV. The sphere's plasmon needs ε₁ near −3.5 and a small ε₂."]}, "run_times": {"this_property": ["r²SCAN single point with independent-particle optics (12 atoms, 392 k-points, 171 bands, k·p interpolation between the k-points): 3.0 min on 4 vCPUs (Intel Xeon)."]}}